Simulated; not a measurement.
{"formula": "Fe2(HPO3)3", "space_group": "P6_3/m", "property": "altermagnetism and spin splitting", "method": {"name": "r²SCAN+U (U = 2.5 eV on Fe)", "program": "dft", "known_error": "Its classing of a given order agreed with a second analysis for all 137 antiferromagnets in our tests, and r²SCAN overstated the largest splitting by 40% in the one metal that we set against photoemission (Yang et al., arXiv:2405.12575)."}, "notes": ["These values belong to the calculated collinear order, which may well not be the real one, and another order would have others.", "The remaining notes are on the crystal's structure and ground state.", "In our tests on oxides, the gap in r²SCAN with a U missed measured ones by 0.5 eV on average, and was about as often too wide as too narrow.", "r²SCAN+U can choose the wrong magnetic order, or give one to a crystal that really has none."], "values": {"is_altermagnet": true, "largest_spin_moment_within_a_sphere_μB": 4.01, "wave_type": "g", "mean_splitting_in_the_top_1_eV_of_filled_states_eV": 0.015, "mean_splitting_in_the_bottom_1_eV_of_empty_states_eV": 0.005, "largest_splitting_in_those_filled_states_eV": 0.107, "is_clearly_below_other_sorts_of_order": null, "best_other_order_less_best_altermagnet_meV_per_magnetic_atom": 1.2}, "structure": {"cell": {"a": 8.055, "c": 7.4}, "sites": [["Fe", "4f", "1/3", "2/3", 0.0483], ["H", "6h", 0.0244, 0.1824, 0.25], ["P", "6h", 0.3554, 0.0465, 0.25], ["O", "6h", 0.1282, 0.5139, 0.25], ["O", "12i", 0.1632, 0.7308, 0.5779]], "relaxed_in": "r²SCAN+U (U = 2.5 eV on Fe)", "starting_structure": "a measured one from the Crystallography Open Database"}, "ground_state": {"method": "r²SCAN+U", "program": "dft", "energy_above_hull_meV_per_atom": 65, "magnetic_order": "antiferromagnetic"}, "notes_on_the_results": {"notes": ["In the calculated order, spins are opposed in all of the Fe–Fe pairs at 2.98 Å. The real crystal's pattern can be another.", "It is an altermagnet, of g-wave type. No translation or inversion takes one spin's atoms to the other's, but a sixfold screw rotation does. So the two spins' bands are split, with a sign that changes across four surfaces through Γ. Of the orders that were searched, the best that isn't an altermagnet lies 1.2 meV per Fe higher. That compares the best order of each sort on the structure and k-points of the search's rougher runs, and so leaves out what each gains by relaxing. An order that alternates from cell to cell is no altermagnet. For each of the 3 distinct ways to double the cell, the one that is most like this order was also run, with no atom moved from this order's own relaxed structure. The lowest of those, which alternates across the (100) planes, lies 2.3 meV per Fe higher. The energy that is given for the best other order counts the lowest of the doubled cells too.", "The splittings leave out spin–orbit coupling, and are between each band and the same band of the other spin at its k-point. A mean splitting is over a mesh of 251 k-points that is skewed to keep off the planes where symmetry allows no splitting. The largest splitting found in the top 1 eV of the filled states is 0.11 eV, between −0.88 and −0.78 eV from the valence top, at a point near k = (0.2, 0.2, 0.33). Bands are paired in order of energy, which understates a splitting where they cross. Here k is in the reciprocal axes of the conventional cell."]}, "run_times": {"this_property": ["r²SCAN+U single point with band energies (34 atoms, 5×5×5 k-mesh, bands at 125 k-points, spin-polarised): 40 s on 16 vCPUs (AMD EPYC).", "r²SCAN+U single point, 4 runs (spin-polarised): from 18 s (34 atoms, 4×4×4 k-mesh) to 37 s (68 atoms, 32 k-points) on 16 vCPUs (AMD EPYC), summing to 1.8 min.", "Together these used 39 vCPU-minutes."]}}